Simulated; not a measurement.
{"formula": "NaCuZrS3", "space_group": "Cmcm", "property": "refractive index and optical absorption", "method": {"name": "r²SCAN by independent particles, moved to HSE06's gap, without excitons, local fields, phonons or spin–orbit coupling", "program": "dft", "known_error": "In our tests on 54 crystals with direct gaps over 1.2 eV, it missed the refractive index measured below the gap by 3% on average, while Abbe numbers were about a quarter too high, and absorption near the edge was often only half the measured."}, "notes": ["The onsets share the error of HSE06's gap. In our tests on nine compounds of Cu with an early transition metal, HSE06 was usually too wide, by 0.3 eV on average, and in two such oxides of Ag it was within 0.25.", "Coordinates of k are in the reciprocal axes of the conventional cell.", "The remaining notes are on the crystal's structure and ground state.", "r²SCAN puts Cu's and Ag's filled d levels too high, so such a compound's gap is typically 0.6 to 1.1 eV too narrow, and can close."], "caution": "Some of these results are doubtful; see the notes after them.", "structure": {"cell": {"a": 3.704, "b": 12.969, "c": 9.782}, "sites": [["Na", "4c", 0, 0.2501, 0.25], ["Cu", "4c", 0, 0.5302, 0.25], ["Zr", "4a", 0, 0, 0], ["S", "4c", 0, 0.9229, 0.25], ["S", "8f", 0, 0.3693, 0.5604]], "relaxed_in": "r²SCAN", "starting_structure": "a calculated one from the Materials Project"}, "values": {"refractive_index_at_long_wavelengths": 2.75, "electronic_permittivity": 7.56, "refractive_index_at_589_nm": 3.1, "refractive_index_at_589_nm_by_polarisation": {"along a": 3.12, "along b": 2.77, "along c": 3.38}, "birefringence_at_long_wavelengths": 0.403, "birefringence_at_589_nm": 0.607, "abbe_number": null, "onset_of_direct_absorption_at_1_per_μm_eV": 1.46, "onset_above_band_gap_eV": 0.05, "onset_of_direct_absorption_at_10_per_μm_eV": 2.57, "direct_absorption_at_589_nm_per_μm": 3.8, "efficiency_of_an_ideal_solar_cell_0.5_μm_thick_by_direct_absorption_percent": 29.9}, "ground_state": {"method": "r²SCAN", "program": "dft", "energy_above_hull_meV_per_atom": 0, "magnetic_order": "none"}, "notes_on_the_results": {"notes": ["Every transition is moved up by 0.62 eV, which makes the least direct gap 1.43 eV, as in HSE06. The band gap in HSE06 is 1.40 eV, and without phonons nothing is absorbed between the two.", "The transition across r²SCAN's least direct gap, at the zone-boundary point k = (0, 1, 0), is weak: its Kane energy 2|p|²/m is 0.27 eV, as a mean over polarisations (0.81 along a, 0.00 along b and 0.00 along c). The first transition at that point whose mean Kane energy is 1 eV or more lies 1.30 eV higher.", "Some polarisation reaches 1 per μm at 1.43 eV, and at 2.34 eV all of them do, a spread of 0.91 eV. By axis, it is first reached at 1.43 eV along a, 1.88 eV along b and 2.34 eV along c.", "Up to 8 eV, the mean ε₂, smoothed, has peaks of 14 at 3.4 eV and 8.1 at 6.5 eV.", "Light of 589 nm lies above the direct gap, so the index there is the real part of a complex one, which we haven't tested and which can change fast with the wavelength. The mean index rises by 0.4911 from 656 to 486 nm, for an Abbe number of 4.3, which doesn't count, since the crystal absorbs at or near those wavelengths.", "Sunlight (AM1.5G) offers 32.8 mA/cm² above the band gap of 1.40 eV, of which a film 500 nm thick on a mirror, with no reflection at its front, absorbs 29.4. With only the radiative loss of a perfect absorber with that gap, a film's efficiency would be 29.9%."]}, "run_times": {"this_property": ["HSE06 single point with band energies (12 atoms, 96 k-points, bands at 1 k-point): 29 s on 16 vCPUs (AMD EPYC).", "r²SCAN single point with independent-particle optics, 2 runs (12 atoms, 144 k-points): 23 s (1 k-point for the optics, 28 empty bands) and 5.7 min (56 empty bands) on 4 vCPUs (AMD EPYC).", "Together these used 32 vCPU-minutes."]}}